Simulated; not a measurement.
{"formula": "La5Ge3", "space_group": "P6_3/mcm", "property": "relaxed structure and ground state", "method": {"name": "r²SCAN", "program": "ABINIT 10.8.3", "in_general": "The crystal is relaxed with density functional theory in ABINIT, a plane-wave PAW code, using r²SCAN, a meta-GGA functional, with spin. DFT starts from a learned potential's guess (PET-MAD or PET-OMat) where that lies near the starting structure, and from the starting structure too where the guess goes far. A few collinear magnetic orders are tried wherever a moment survives, and the relaxation keeps the starting symmetry unless such an order lowers it. All this is at 0 K, for perfectly ordered crystals, without zero-point energy, spin–orbit coupling, a Hubbard U or long-range dispersion forces. ABINIT's PAW files are the JTH set, which was made with PBE."}, "structure": {"cell": {"a": 9.024, "c": 6.979}, "sites": [["La", "4d", "1/3", "2/3", 0], ["La", "6g", 0.2487, 0, 0.25], ["Ge", "6g", 0.6081, 0, 0.25]], "relaxed_in": "r²SCAN", "starting_structure": "a calculated one from the Materials Project", "before_relaxation": {"space_group": "P6_3/mcm", "cell": {"a": 9.016, "c": 6.963}, "sites": [["La", "4d", "1/3", "2/3", 0], ["La", "6g", 0.2494, 0, 0.25], ["Ge", "6g", 0.6082, 0, 0.25]]}}, "values": {"volume_Å3_per_atom": 30.76, "density_g_per_cm3": 6.16, "formation_energy_eV_per_atom": -0.809, "band_gap_eV": 0.0, "magnetic_order": "ferromagnetic", "net_spin_moment_μB_per_formula_unit": 1.36, "largest_atomic_spin_moment_μB": 0.15}, "notes_on_the_results": {"notes": ["Relaxed La₅Ge₃: space group P6_3/mcm, 16 atoms in the primitive cell, 30.76 Å³ per atom, 6.16 g/cm³", "Neighbours: La1 has 6 Ge at 3.28 Å and 8 La (2 at 3.49 and 6 at 3.87 Å). La2 has 5 Ge (2 at 3.10, 1 at 3.24 and 2 at 3.72 Å) and 6 La (4 at 3.87 and 2 at 3.89 Å). Ge has 9 La (7 at 3.10 to 3.28 and 2 at 3.72 Å). The shortest Ge–Ge distance is 4.00 Å.", "Formation energy: −0.809 eV per atom, from double hcp La (space group P6_3/mmc) and Ge (space group Fd-3m).", "Magnetism: undecided, since no order with opposed spins was tried. The results here are for parallel spins, which make it ferromagnetic, with a net moment of 1.36 μB per formula unit (μ₀M = 0.065 T). The moments within atomic spheres, whose radii are about 0.4 of each atom's shortest bond and so grow with it, are La1 0.15, La2 0.10 μB. DFT often gives a metal weak moments that the real one lacks, so these may not be real.", "This is the lowest state found from two collinear starts. On the structure relaxed from parallel spins, rougher runs with fewer k-points give the states these energies in meV per La: parallel, 0; no moments, +5.2. With each relaxed and with the full k-points, the best other state lies 4.6 meV per La higher.", "Band gap (r²SCAN): none, so it is a metal. The density of states at the Fermi level, averaged over about 0.1 eV, is 0.66 per eV per atom. Its spin polarisation is 28%, in favour of the majority spin."]}, "run_times": {"this_calculation": ["ABINIT, r²SCAN single point, 5 runs (16 atoms): from 7.4 min (80 k-points, light settings) to 29 min (150 k-points, spin-polarised) on 16 vCPUs, summing to 83 min.", "The learned potential PET-OMat, finite-difference Hessian to precondition DFT's relaxation, 2 runs (16 atoms): 7 to 12 s each on 4 vCPUs (AMD EPYC).", "ABINIT, r²SCAN relaxation, 2 runs (16 atoms, 80 k-points, 5 steps): 66 min and 3.6 h (spin-polarised) on 16 vCPUs.", "ABINIT, r²SCAN single point with band energies (16 atoms, 150 k-points, bands at 35 k-points, spin-polarised): 57 min on 16 vCPUs (Intel Xeon).", "Together these used 112 vCPU-hours."]}}